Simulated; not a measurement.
{"formula": "Y3FeGa3Sn2", "space_group": "P-62m", "property": "Bader charges", "method": {"name": "r²SCAN, with Bader's analysis of the density", "program": "our DFT code", "known_error": "In our tests on over 100 crystals, our DFT code's and VASP's mean charges of an element differed by 0.01 e in the median, and by about 0.3 e at most, in perchlorates, where our DFT code's match a calculation with all the electrons."}, "notes": ["A Bader charge is not an oxidation state: in a salt it's usually smaller, and in an alloy it also counts how the atoms share the space.", "Our own script averages the atoms' charges, and gives any maximum of the density on a bond between two like atoms of a non-metal or metalloid to those atoms.", "Electrons between the atoms, as in an electride, count as an atom's unless the density has a maximum there.", "The values leave out spin–orbit coupling.", "The remaining notes are on the crystal's structure and ground state.", "r²SCAN puts the magnetic metals Cr, Fe and Co too low in energy beside many of their compounds, so one that has been made can seem unstable, most of all where that element is among its competing phases.", "r²SCAN can give a metal moments that are too large, or that the real one lacks, and can choose the wrong order."], "caution": "The crystal's structure or ground state is in some doubt; see the notes after the results.", "structure": {"cell": {"a": 7.282, "c": 4.258}, "sites": [["Y", "3f", 0.3831, 0, 0], ["Fe", "1a", 0, 0, 0], ["Ga", "3g", 0.7827, 0, 0.5], ["Sn", "2d", "1/3", "2/3", 0.5]], "relaxed_in": "r²SCAN", "starting_structure": "a calculated one from the Alexandria database"}, "values": {"mean_charges_e": {"Y": 1.57, "Fe": -0.61, "Ga": -0.39, "Sn": -1.46}, "mean_basin_volumes_Å3": {"Y": 16.7, "Fe": 17.6, "Ga": 20.7, "Sn": 32.9}}, "ground_state": {"method": "r²SCAN", "program": "our DFT code", "energy_above_hull_meV_per_atom": 127, "magnetic_order": "antiferromagnetic"}, "notes_on_the_results": {"notes": ["The remaining notes are on the crystal's structure and ground state.", "In its magnetic order, a distortion shifts atoms by up to 0.02 Å, which is averaged out in the structure that is given."]}, "run_times": {"this_property": ["Our DFT code, r²SCAN single point with Bader charges (18 atoms, 240 k-points, spin-polarised): 71 s on 16 vCPUs (AMD EPYC)."]}}